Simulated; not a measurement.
{"formula": "TiP2S6", "space_group": "R3", "property": "infrared spectrum", "method": {"name": "r²SCAN+rVV10, from the harmonic vibrations at Γ and the Born charges, with the response to a field in r²SCAN", "program": "dft", "known_error": "In our tests of r²SCAN on 200 measured infrared and Raman lines of 41 crystals, half of the frequencies were within 1.6% and nine in ten within 7%, soft ones worst, but no intensity was compared with a measurement."}, "notes": ["By symmetry, the optical modes are 8A + 8E, seen in both Raman and infrared spectra.", "Only a few kinds of bond are examined in naming a mode's motion, so it may also stretch others.", "The lines are at their harmonic, transverse frequencies. Stability away from Γ wasn't calculated. Intensities are areas, averaged over directions and for a mole of the formula as it's written. A relative one has the largest as 100. Brackets give the direction of the field that is absorbed. Only the main shares of the kinetic energy are given.", "The remaining notes are on the crystal's structure and ground state.", "The gap in r²SCAN+rVV10 is typically 20 to 30% too narrow, by our tests."], "caution": "Some of these results are doubtful; see the notes after them.", "values": {"infrared_active_lines": 16, "strongest_line_cm-1": 564, "its_intensity_km_per_mol": 2095, "total_intensity_km_per_mol": 5482, "highest_polar_longitudinal_frequency_cm-1": 599, "lines": [{"frequency_cm-1": 115, "symmetry": "E (⊥ c)", "relative_intensity": 0, "raman_active": true, "kinetic_energy": "S 93%"}, {"frequency_cm-1": 133, "symmetry": "A (∥ c)", "relative_intensity": 0, "raman_active": true, "kinetic_energy": "S 88%", "motion": "turns P₂S₆ groups"}, {"frequency_cm-1": 146, "symmetry": "A (∥ c)", "relative_intensity": 0, "raman_active": true, "kinetic_energy": "S 100%", "motion": "bends P₂S₆ groups"}, {"frequency_cm-1": 172, "symmetry": "E (⊥ c)", "relative_intensity": 17, "raman_active": true, "kinetic_energy": "S 89%", "motion": "bends P₂S₆ groups"}, {"frequency_cm-1": 190, "symmetry": "A (∥ c)", "relative_intensity": 0, "raman_active": true, "kinetic_energy": "P 49%, Ti 32%, S 19%", "motion": "bends P₂S₆ groups"}, {"frequency_cm-1": 198, "symmetry": "E (⊥ c)", "relative_intensity": 8, "raman_active": true, "kinetic_energy": "S 77%", "motion": "bends P₂S₆ groups"}, {"frequency_cm-1": 230, "symmetry": "E (⊥ c)", "relative_intensity": 11, "raman_active": true, "kinetic_energy": "S 48%, Ti 27%, P 25%", "motion": "bends P₂S₆ groups"}, {"frequency_cm-1": 269, "symmetry": "E (⊥ c)", "relative_intensity": 1, "raman_active": true, "kinetic_energy": "S 92%", "motion": "bends P₂S₆ groups"}, {"frequency_cm-1": 282, "symmetry": "A (∥ c)", "relative_intensity": 0, "raman_active": true, "kinetic_energy": "S 96%", "motion": "bends P₂S₆ groups"}, {"frequency_cm-1": 294, "symmetry": "E (⊥ c)", "relative_intensity": 93, "raman_active": true, "kinetic_energy": "S 59%, Ti 38%", "motion": "stretches Ti–S"}, {"frequency_cm-1": 377, "symmetry": "A (∥ c)", "relative_intensity": 11, "raman_active": true, "kinetic_energy": "S 63%, Ti 34%", "motion": "stretches Ti–S"}, {"frequency_cm-1": 394, "symmetry": "A (∥ c)", "relative_intensity": 0, "raman_active": true, "kinetic_energy": "S 90%"}, {"frequency_cm-1": 441, "symmetry": "A (∥ c)", "relative_intensity": 3, "raman_active": true, "kinetic_energy": "S 66%, P 27%", "motion": "stretches P–S symmetrically"}, {"frequency_cm-1": 553, "symmetry": "E (⊥ c)", "relative_intensity": 16, "raman_active": true, "kinetic_energy": "P 61%, S 38%", "motion": "stretches P–S antisymmetrically"}, {"frequency_cm-1": 564, "symmetry": "E (⊥ c)", "relative_intensity": 100, "raman_active": true, "kinetic_energy": "P 60%, S 40%", "motion": "stretches P–S antisymmetrically"}, {"frequency_cm-1": 583, "symmetry": "A (∥ c)", "relative_intensity": 0, "raman_active": true, "kinetic_energy": "P 87%"}]}, "structure": {"cell": {"a": 6.004, "c": 19.084}, "sites": [["Ti", "3a", 0, 0, 0], ["P", "3a", 0, 0, 0.2764], ["P", "3a", 0, 0, 0.3897], ["S", "9b", 0.0105, 0.3701, 0.7501], ["S", "9b", 0.0117, 0.6396, 0.5829]], "relaxed_in": "r²SCAN+rVV10", "starting_structure": "a calculated one from the Alexandria database"}, "ground_state": {"method": "r²SCAN+rVV10", "program": "dft", "energy_above_hull_meV_per_atom": 0, "magnetic_order": "none"}, "notes_on_the_results": {"notes": ["The second strongest line, at 294 cm⁻¹, is 93% as strong as the strongest, so a small error could make them change places.", "The Born charges, as means over directions and each element's atoms, are 4.15 for Ti, 2.71 for P and −1.59 for S. A line's dipole needn't follow from the mean Born charges, since their principal values run from 3.03 to 4.70 for Ti, from 0.39 to 3.85 for P and from −3.29 to −0.46 for S."]}, "run_times": {"this_property": ["r²SCAN+rVV10 finite-difference Γ-point phonons with their ground state (9 atoms, 81 k-points): 98 s on 16 vCPUs (Intel Xeon).", "r²SCAN DFPT permittivity and Born charges with their ground state (9 atoms, 81 k-points, further k-points of its own for the field's response): 23 s on 16 vCPUs (Intel Xeon).", "Together these used 32 vCPU-minutes."]}}